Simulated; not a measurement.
{"formula": "Ce(CO3)2", "space_group": "I-42d", "property": "elastic stiffness", "method": {"name": "r²SCAN, from the stresses under strains of about 1% with the atoms relaxed, at 0 K", "program": "dft", "known_error": "In our tests of r²SCAN on semiconductors and insulators without moments, the bulk modulus was typically 6% from the measured one (167 crystals), and the shear modulus 4%, mostly too high (57)."}, "notes": ["The constants are the independent ones, in Voigt's notation, with x along a and y in the plane of a and b.", "The first three moduli are a polycrystal's, as Hill's means of Reuss's and Voigt's bounds, and they give the sound speeds and the Debye temperature. The hydrostatic bulk modulus is a single crystal's, in the limit of zero pressure. The minimum conductivity is Cahill's estimate of what vibrations alone would carry in the same solid fully disordered, at high temperature, and isn't the crystal's.", "An elastically stable crystal can still have unstable vibrations.", "The remaining notes are on the crystal's structure and ground state.", "The gap in r²SCAN is typically 20 to 30% too narrow, by our tests."], "caution": "Some of these results are doubtful; see the notes after them.", "values": {"bulk_modulus_GPa": 106, "shear_modulus_GPa": 36.5, "young_modulus_GPa": 98.2, "poisson_ratio": 0.35, "elastically_stable": true, "elastic_constants_GPa": {"C11": 170, "C12": 108, "C13": 94.2, "C33": 98.2, "C44": 61.5, "C66": 39.4}, "density_g_per_cm3": 4.13, "hydrostatic_bulk_modulus_GPa": 97.9, "bulk_modulus_bounds_GPa": [97.9, 115], "shear_modulus_bounds_GPa": [30.9, 42.0], "universal_anisotropy_index": 2.0, "bulk_over_shear_modulus": 2.92, "young_moduli_along_x_y_z_GPa": [76.1, 76.1, 34.5], "linear_compressibilities_along_x_y_z_per_TPa": [0.42, 0.42, 9.39], "longitudinal_sound_speed_km_per_s": 6.12, "transverse_sound_speed_km_per_s": 2.97, "mean_sound_speed_km_per_s": 3.34, "debye_temperature_K": 439, "minimum_lattice_thermal_conductivity_W_per_m_K": 1.3}, "structure": {"cell": {"a": 7.997, "c": 6.542}, "sites": [["Ce", "4a", 0, 0, 0], ["C", "8d", 0.317, 0.25, 0.125], ["O", "8d", 0.1554, 0.25, 0.125], ["O", "16e", 0.1051, 0.1378, 0.7238]], "relaxed_in": "r²SCAN", "starting_structure": "a calculated one from the Alexandria database"}, "ground_state": {"method": "r²SCAN", "program": "dft", "energy_above_hull_meV_per_atom": 0, "magnetic_order": "none"}, "notes_on_the_results": {"notes": ["The crystal is so anisotropic that its polycrystal's shear modulus, and what follows from that, is only a rough guide."]}, "run_times": {"this_property": ["r²SCAN relaxation in a fixed cell for the elastic constants, 5 runs (18 atoms, 5×5×5 k-mesh): from 10 s (3 steps) to 85 s (6 steps) on 16 vCPUs (Intel Xeon), summing to 3.5 min."]}}